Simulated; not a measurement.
{"defect": "a vacancy of O", "passivant": "F", "place": "2.4 Å into the amorphous In₂O₃ from interface 1, amorphous In₂O₃ under amorphous HfO₂", "stack": "amorphous HfO₂ on amorphous In₂O₃", "series": ["the passivants of one O vacancy (at O130, a vacancy of O) in a stack of amorphous HfO₂ on amorphous In₂O₃, by the passivant", "F at the O vacancy of amorphous In₂O₃ in a stack of amorphous HfO₂ on amorphous In₂O₃, by its depth at interface 1, amorphous In₂O₃ under amorphous HfO₂"], "model": "The clean cell has 250 atoms and is 11.0 × 11.0 Å in the plane. It repeats 14 Å of amorphous In₂O₃ and 12 Å of amorphous HfO₂, with no vacuum. The periodic stack has 14 Å of amorphous In₂O₃ and 12 Å of amorphous HfO₂, with two abrupt interfaces and no hydrogen. Both glasses were melted and quenched together, with walls to keep their cations from mixing, on the learned potential NEP89, and then annealed on the learned potential PET-MAD, while a restraint kept the layers from polarising along the normal. This one was chosen from 8 that r²SCAN relaxed, by their energies, gaps, built-in fields and odd coordinations. r²SCAN aged it by keeping whichever of 420 local disturbances lowered it without ordering the glass further, and relaxed its atoms and its period at a fixed area. It is one model of many possible local structures.", "method": "Plane-wave PAW DFT in our DFT code, with waves that fade out about a cutoff of 510 eV and end at 561, the one k-point (¼, ¼, ¼) and 0.01 eV of Gaussian smearing. The meta-GGA r²SCAN and the screened hybrid HSE06 each relaxed all the atoms, at a fixed lattice. The learned potential PET-MAD, which knows no charge, relaxed 52 starts of the bare defect and 46 with the passivant, and proposed their forms. Rough neutral single points, and then the relaxed states' orbitals, suggested which charges could be stable with the Fermi level between about -0.2 and 2.3 eV on HSE06's scale below. No charge past ±4 was tried, nor past ±2 in a cell that differs from the clean one only by an O atom or an added H. r²SCAN relaxed the likeliest forms, and any that were built by rule, with the charge +2 or 0 when bare and +1 or 0 with the passivant. In each charge that the bare defect or the passivated one held, it also relaxed any new form among the lowest two that another learned potential found from those forms and 32 or more distortions. For the bare and the passivated defect that search had two rounds, whose starts and forms are counted together, repeats included. The second had more and other distortions, and handed up to twice as many forms to r²SCAN. HSE06 relaxed the lowest of them, and further starts. Each charge's lowest state was then solved again with a free spin and a search for lower electronic states. A charge counts only if it stays at the defect, and its periodic images are removed by this study's own solution of Komsa and Pasquarello's model for layered dielectrics. The single points are only of the charges that HSE06 holds. So small a cell can't show a shallow level. A layer's band edges are calculated apart, in the same functional on a k-mesh, and lined up by the potential at its inner atoms. They are the bulk material's, and lack a thin layer's confinement, though a monolayer's are those of the lone sheet. A crystal's have r²SCAN's shift from spin–orbit coupling, which nothing else has, and a glass's lie in the tails of its bands. No energy has vibrations or temperature.", "known_errors": "Against 10 measured activation energies of H₂'s reaction with dangling bonds and of the H's loss, with zero-point terms, HSE06 was 0.35 eV off on average (16% of their size). That missed our marks, but beat predicting no change between like cases. The others' mean misses were: HISS 0.36 eV (17%), r²SCAN 0.39 eV (18%). At the Si and Ge of a channel, its barriers counted from H₂ in the gas were on average 0.33 eV too low (21%), and its energies to free an H atom 0.48 eV too high (18%). Some of the measured barriers count from H₂ dissolved in the oxide, which could move that first error by 0.1 eV (6%) either way. Those are all in Si, SiGe, SiC or SiO₂, and no other material's, passivant's or step's energy was checked. r²SCAN's anharmonic X–H stretches were on average 2.6% from 12 measured ones, some of them on free surfaces. That failed our check, as it did no better between like cases than predicting no change. Against 10 measured levels of dangling bonds at Si and SiC under SiO₂, HSE06 was 0.58 eV off on average (28% of the gap). That failed our check, as it did no better between like cases than predicting no change. On Si its +1/0 levels were on average 0.31 eV too low (28%), and its 0/−1 levels 0.13 eV too high (12%). On SiC those of a C adatom over a second-layer C, which may not be the measured centre, were 2.01 eV too high (62%). Against 46 measured levels of main-group defects in bulk crystals, placed in the middle of such stacks' channels, HSE06 gave a value for 43, and was 0.13 eV off on average (7% of the gap). That missed our marks, but beat predicting no change between like cases. Against 24 measured levels of transition metals placed likewise, HSE06 was 0.18 eV off on average (13% of the gap). That passed our check. Against 9 measured levels in insulators, which are less surely assigned, HSE06 gave a value for 7, and was 0.54 eV off on average (8% of the insulator's calculated gap), mostly too low. That missed our marks, but beat predicting no change between like cases. Against 36 measured valence offsets at insulators, HSE06 was 0.73 eV off on average (36% of their size), mostly too low. That missed our marks, but beat predicting no change between like cases. HSE06's isotropic hyperfine couplings were a median of 22% from 9 measured ones. That missed our marks, but beat predicting no change between like cases. A 4×4 k-mesh moved r²SCAN's formation energies of seven defects by up to 0.03 eV (about 1%) in a stack on Si that is 12 Å wide, and a Si vacancy's by 0.18 eV (about 5%) in one of 11 Å. The search for forms had one round unless the method says two, and it can miss a lower one, above all in a glass. After one round, a harder search put some charge over 0.1 eV lower in r²SCAN in 18 of 70 random defects, by 0.55 eV on average (19% of those formation energies) and up to 1.3. After two, a third round did so in 8 of 50 others, by 0.47 eV on average (23% of those formation energies) and up to 1.0. A state with fewer than two unpaired electrons had our DFT code's light search for lower electronic states, and its standard one lowered none of 180 such states. In 139 defects, VASP's r²SCAN levels on the same structures differed by 0.02 eV on average (0.8% of the first layer's HSE06 gap). In 73 cases drawn at random, a wider search from another seed found a passivated form over 0.1 eV lower in r²SCAN for 21, by up to 3.44 eV (74% of its binding energy). In 69 cases, VASP's r²SCAN binding energy on the same structures differed by 0.03 eV on average (0.5%).", "notes": ["The lone interstitial: In HSE06's charge −1 it brings the new bonds In3–F251, In5–F251, In12–F251, In28–O125 and In51–O61. Charge +1 is lower in part of the gap, with holes in a new bond between two of the stack's anions beside the F. At the valence edge only the ion is used, since such a glass can trap holes in that way by itself.", "Bare: No vacancy was annealed. An ionic glass can close up around an ionised one, so charge +2 may reach lower forms, which would raise its levels. In two bulk cells of amorphous IGZO, anneals gained 0.5 to 0.9 eV, though much of that may have been the glass's own ageing.", "Bare: None of the other charges that were tried gave HSE06 a deep level in that range. This cell can't show a shallow level.", "With the passivant: Other charges were tried only in r²SCAN, which gave none that HSE06 took up. This cell can't show a shallow level.", "The interstitial F that some binding energies count from isn't at the named place in every charge. In HSE06 its charge −1 lies 3.2 Å into the amorphous In₂O₃."], "conventions": "Edges, levels and orbitals count from each functional's own valence edge of amorphous In₂O₃, where that layer comes nearest to the bare defect, though a lone interstitial inside that layer counts from the edge at its own place. A built-in field makes that edge vary with depth, which moves any energy that changes the charge. A binding energy is what it takes to remove the passivant, and a reaction energy is negative where passivation gives energy off. An energy at an edge or at mid-gap has the Fermi level there in amorphous In₂O₃, and each defect in its lowest held charge. Atoms keep their numbers in the clean stack, added ones follow those, and z runs across the layers. Each near atom is at its periodic image nearest the defect, so a bond may cross the cell's edge. An IAO charge is an atom's charge in our DFT code's intrinsic atomic orbitals.", "band_edges_eV": {"HSE06": {"amorphous In₂O₃": {"valence": 0.0, "conduction": 2.04}, "amorphous HfO₂": {"valence": -0.26, "conduction": 5.3}}, "HISS": {"amorphous In₂O₃": {"valence": 0.0, "conduction": 2.96}, "amorphous HfO₂": {"valence": -0.28, "conduction": 6.07}}, "TASK": {"amorphous In₂O₃": {"valence": 0.0, "conduction": 2.02}, "amorphous HfO₂": {"valence": -0.26, "conduction": 5.06}}, "r²SCAN": {"amorphous In₂O₃": {"valence": 0.0, "conduction": 1.12}, "amorphous HfO₂": {"valence": -0.25, "conduction": 4.19}}}, "binding_energy_eV": {"against a free F atom": {"at the valence edge": {"HSE06": 2.4, "HISS": 2.0, "r²SCAN": 3.57}, "at mid-gap": {"HSE06": 3.41, "HISS": 3.48, "r²SCAN": 4.14}, "at the conduction edge": {"HSE06": 4.43, "HISS": 4.96, "r²SCAN": 4.7}}, "against interstitial F, as found at one place 5.8 Å into the amorphous In₂O₃": {"at the valence edge, with that as the fluoride ion": {"HSE06": 1.21, "r²SCAN": 1.27}, "at mid-gap, with that as the fluoride ion": {"HSE06": 1.21, "r²SCAN": 1.27}, "at the conduction edge, with that as the fluoride ion": {"HSE06": 1.21, "r²SCAN": 1.27}, "at mid-gap, with that in its lowest charge, which in HSE06 is +1": {"HSE06": 0.59, "r²SCAN": 1.27}}}, "reaction_energy_at_mid-gap_eV": {"exchanging atoms with F₂ molecules": {"HSE06": -2.64, "HISS": -2.83, "r²SCAN": -3.28}, "from HF, giving off 1/2 H₂": {"HSE06": 0.27, "HISS": 0.21, "r²SCAN": -0.46}}, "effect on the gap of amorphous In₂O₃": {"bare, it has the charge +2 across the gap, as a fixed charge or an ionised donor; with the passivant, it has the charge +1 across the gap, as a fixed charge or an ionised donor": ["HSE06", "HISS", "r²SCAN"]}, "lowest_held_charges_as_the_Fermi_level_rises_through_that_gap": {"bare": {"HSE06": ["+2"], "HISS": ["+2"], "TASK": ["+2"], "r²SCAN": ["+2"]}, "passivated": {"HSE06": ["+1"], "HISS": ["+1"], "r²SCAN": ["+1"]}}, "charge_transition_levels_eV": {"bare": "No deep level was found.", "passivated": "No deep level was found."}, "agreement_of_the_functionals": {"spread_of_the_binding_energy_at_mid-gap": "0.73 eV, or 21% of HSE06's binding energy", "all_give_the_reaction_with_the_elements_one_sign": true, "all_give_one_effect_on_the_gap": true}, "bare_at_mid-gap_in_HSE06": [{"charge": "+2", "net_spin_moment_mu_B": 0, "atoms": [{"atom": "In44", "bonds_angstrom": {"O104": 2.01, "O96": 2.085, "O112": 2.098, "O111": 2.228, "O239": 2.258}, "iao_charge": 1.21, "iao_charge_in_the_clean_stack": 1.23}, {"atom": "In21", "bonds_angstrom": {"O225": 2.057, "O104": 2.101, "O220": 2.126, "O89": 2.137, "O113": 2.197}, "iao_charge": 1.2, "iao_charge_in_the_clean_stack": 1.2}, {"atom": "In12", "bonds_angstrom": {"O107": 2.051, "O111": 2.077, "O61": 2.127, "O87": 2.19, "O220": 2.214}, "iao_charge": 1.2, "iao_charge_in_the_clean_stack": 1.23}, {"atom": "In29", "bonds_angstrom": {"O102": 2.065, "O112": 2.068, "O250": 2.07, "O87": 2.224, "O116": 2.453}, "iao_charge": 1.22, "iao_charge_in_the_clean_stack": 1.25}, {"atom": "In2", "bonds_angstrom": {"O223": 2.08, "O67": 2.105, "O54": 2.129, "O216": 2.273, "O122": 2.297, "O73": 2.343}, "iao_charge": 1.26, "iao_charge_in_the_clean_stack": 1.25}, {"atom": "O79", "bonds_angstrom": {"In8": 2.082, "In4": 2.127, "In48": 2.134}, "bond_angles_degrees": [106.8, 106.8, 120.4], "iao_charge": -0.81, "iao_charge_in_the_clean_stack": -0.79}, {"atom": "In8", "bonds_angstrom": {"O57": 2.068, "O79": 2.082, "O96": 2.135, "O115": 2.171, "O239": 2.287}, "iao_charge": 1.21, "iao_charge_in_the_clean_stack": 1.21}, {"atom": "O112", "bonds_angstrom": {"In29": 2.068, "In44": 2.098, "In18": 2.103}, "bond_angles_degrees": [97.4, 127.1, 133.2], "iao_charge": -0.82, "iao_charge_in_the_clean_stack": -0.81}], "distances_across_the_defect_angstrom": {"In44–In21": 3.38, "In44–In12": 3.62, "In12–In29": 3.63, "In44–In29": 3.73, "In21–In12": 3.8, "In21–In29": 4.47}, "new_bonds_angstrom": {"In2–O216": 2.27, "In13–O174": 2.28, "In29–O116": 2.45, "In44–O111": 2.23, "In51–O61": 2.25, "Hf139–O220": 2.56, "Hf139–O250": 2.35}, "broken_bonds_angstrom": {"In2–O79": 3.0, "In8–O112": 2.74, "In13–O90": 2.83, "In23–O96": 2.66, "In24–O61": 3.47, "In34–O86": 2.75, "In39–O109": 2.87, "In51–O111": 3.2, "O129–Hf131": 3.12, "Hf139–O224": 3.34, "Hf166–O197": 3.06, "Hf169–O183": 3.26}, "largest_move_of_a_host_atom_angstrom": {"within 5 Å": 1.09, "beyond": 0.54}, "included_correction_for_periodic_images_eV": 0.23}], "passivated_in_HSE06": [{"charge": "+1", "net_spin_moment_mu_B": 0, "atoms": [{"atom": "F251", "bonds_angstrom": {"In21": 2.228, "In44": 2.26, "In12": 2.305, "In29": 2.334}, "bond_angles_degrees": [93.1, 98.9, 100.9, 102.8, 118.6, 144.4], "iao_charge": -0.5}], "new_bonds_angstrom": {"In12–F251": 2.3, "In21–F251": 2.23, "In29–F251": 2.33, "In44–F251": 2.26}, "largest_move_of_a_host_atom_angstrom": {"within 5 Å": 0.19, "beyond": 0.14}, "included_correction_for_periodic_images_eV": 0.05, "near_atoms_angstrom": {"F251": [0.0, 0.0, 0.0], "In21": [-2.17, -0.46, 0.24], "In44": [0.27, -1.54, -1.63], "In12": [-0.02, 2.23, -0.58], "In29": [2.09, -0.09, 1.04], "O112": [1.97, -1.64, -0.4], "O87": [2.15, 1.38, -0.52], "O220": [-2.08, 1.54, -0.42], "O104": [-1.7, -1.54, -1.58], "O89": [-1.28, -2.13, 1.32], "O250": [0.99, 0.13, 2.76], "O113": [-1.76, 0.23, 2.38], "O111": [0.22, 1.77, -2.6], "O107": [0.1, 2.84, 1.42], "Hf142": [-0.32, -1.55, 3.05], "O96": [1.52, -0.76, -3.12], "O116": [1.48, -2.4, 2.42]}}], "charges_tried_and_not_held_with_the_passivant": {"r²SCAN": {"0": "an electron lay in the stack's own empty states, wholly or in part"}}, "run_times": ["r²SCAN relaxation in our DFT code, 44 runs (249 to 251 atoms): 114 to 1,490 s each on 16 vCPUs (AMD EPYC, Intel Xeon).", "search of the defect's forms with the learned potential PET-MAD, 6 runs (249 to 251 atoms): 187 to 754 s each on 16 vCPUs (AMD EPYC, Intel Xeon).", "r²SCAN single point with a search for lower states in our DFT code, 7 runs (249 to 251 atoms): 163 to 660 s each on 32 vCPUs (AMD EPYC, Intel Xeon).", "r²SCAN rough single points on the proposed forms in our DFT code, 12 runs (249 to 251 atoms): 37 to 315 s each on 16 vCPUs (AMD EPYC, Intel Xeon).", "relaxations with a learned potential, and not DFT, 10 runs (249 to 251 atoms): 8 to 19 s each on one shared H100.", "HSE06 relaxation in our DFT code, 5 runs (250 to 251 atoms): 21 to 29 s each on one H200.", "HSE06 single point with a search for lower states in our DFT code, 4 runs (250 to 251 atoms): 55 to 61 s each on one H200.", "HSE06 relaxation in our DFT code, 3 runs (249 atoms): 514 to 1,326 s each on 32 vCPUs (AMD EPYC, AMD EPYC 9755, Intel Xeon).", "HSE06 single point with a search for lower states in our DFT code (249 atoms): 2,757 s on 32 vCPUs (Intel Xeon).", "HISS single point with a search for lower states in our DFT code (249 atoms): 2,146 s on 32 vCPUs (Intel Xeon).", "HISS single point with a search for lower states in our DFT code, 2 runs (250 atoms): 77 to 83 s each on one H200.", "TASK single point with a search for lower states in our DFT code, 2 runs (249 to 250 atoms): 154 to 523 s each on 32 vCPUs (AMD EPYC, AMD EPYC 9755).", "HSE06 relaxation in our DFT code, 3 runs (251 atoms): 27 to 104 s each on one H100.", "HSE06 single point with a search for lower states in our DFT code (251 atoms): 63 s on one H100."]}